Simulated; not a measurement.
{"formula": "KMnCl3", "space_group": "Pnma", "property": "magnetocrystalline anisotropy and orbital moments", "method": {"name": "r²SCAN with spin–orbit coupling, in the projected form, by second variation, without the spins' canting", "program": "dft", "known_error": "On insulators with first-row d³ or high-spin d⁵ ions in our tests, it missed the measured anisotropy by up to 0.35 meV per magnetic atom. On eight of those in the DFT code, second variation missed by up to 0.13 meV, which was half of that crystal's measured value, and gave the wrong sign for one with a tiny anisotropy. r²SCAN has no unique form for spins that can tilt. On 60 random magnets with small cells, in the DFT code but with older PAW data and coarser k-meshes, the spin–orbit part in its multicollinear form, which we trust less, differed from the projected form's by a median of 21%, and had the other sign for 6."}, "notes": ["In the calculated order, spins are opposed in all of the Mn–Mn pairs at 4.99 Å and in none at 6.98 Å. The real crystal's pattern can be another.", "Spin–orbit coupling is added to the collinear state by second variation. In r²SCAN the spin moments within atomic spheres are Mn ±4.44 μB. This calculation leaves out the U, so its moments and gap differ from the ground state's. Without spin–orbit coupling, and on a rough k-mesh, the gap is about 3.8 eV.", "The anisotropy is for 0 K, and includes the dipolar energy. We haven't tested the orbital moments against measurements.", "The remaining notes are on the crystal's structure and ground state.", "In our tests on five chlorides and bromides, the gap in r²SCAN with a U was up to 1.5 eV too narrow.", "r²SCAN+U can choose the wrong magnetic order, or give one to a crystal that really has none."], "caution": "Some of these results are doubtful; see the notes after them.", "values": {"anisotropy_constant_MJ_per_m3": 0.0029, "anisotropy_energy_meV_per_magnetic_atom": 0.0023, "easy_axis": "c", "hard_axis": "b", "direction_is_clear_of_the_known_error": false, "orbital_moments_μB": {"spins along c": {"Mn": 0.005}, "spins along a": {"Mn": 0.005}}}, "structure": {"cell": {"a": 7.136, "b": 9.994, "c": 6.98}, "sites": [["K", "4c", 0.0546, 0.25, 0.4852], ["Mn", "4a", 0, 0, 0], ["Cl", "4c", 0.4917, 0.25, 0.5687], ["Cl", "8d", 0.2068, 0.5349, 0.7055]], "relaxed_in": "r²SCAN+U (U = 1.7 eV on Mn)", "starting_structure": "a calculated one from the Materials Project"}, "ground_state": {"method": "r²SCAN+U", "program": "dft", "energy_above_hull_meV_per_atom": 5, "magnetic_order": "antiferromagnetic"}, "notes_on_the_results": {"notes": ["The easiest direction comes out as c. Spins along a cost 0.0023 meV per magnetic atom more, and along b, the hardest, 0.0036. The barrier between the first two is K = 0.0029 MJ/m³. K is less than semilocal functionals usually miss by in an insulator, so which direction is easier isn't settled.", "In meV per magnetic atom, the energy along a less that along c is made of +0.0012 from spin–orbit coupling in second variation and +0.0011 from the dipolar fields between the atoms (without a sample's shape). Half the change in each element's spin–orbit energy is K +0.0001, Mn +0.0004, Cl +0.0007. That splits what two elements cause together equally between them, and would add up to the first part if second order were exact.", "Orbital moments are means over a site's atoms, projected on orthogonalised (Löwdin) atomic orbitals, in second variation, and positive where parallel to the atom's spin.", "The dipolar part is summed over the spin density of the run without spin–orbit coupling. It leaves out each atom's field on itself, taking an atom to be all the points that lie nearest to it.", "In its projected form, r²SCAN sees the spin density only along the direction that is being tested, so a tilt of the spins away from that direction has no exchange field. Symmetry lets the spins cant when they lie along some of these directions. The projected form leaves out the energy of that canting, which can exceed the whole anisotropy, and reverse its sign. Second variation in the multicollinear form, which includes canting but can also give an ion a false anisotropy, above all one of spin ½, would make the whole energy along a less that along c +0.0023 meV per magnetic atom, in place of +0.0023.", "The finest k-mesh has 192 points, with a smearing of 0.05 eV. The directions are compared by their free energies at that smearing. The PAW data and the cutoff, of 528 eV, are the defaults of the DFT code.", "The remaining notes are on the crystal's structure and ground state.", "The crystal lies 5 meV per atom above another structure of this formula, one from the Materials Project in space group Pnma too but with its atoms arranged differently."]}, "run_times": {"this_property": ["r²SCAN single point (20 atoms, 24 k-points, spin-polarised): 50 s on 4 vCPUs (Intel Xeon).", "NumPy and SciPy, dipolar sum over the spin density: 42 s on 4 vCPUs (Intel Xeon).", "r²SCAN single point with force-theorem magnetic anisotropy, continued from the converged state, 3 runs (20 atoms, 24 k-points, spin-polarised): from 2.3 min to 8.6 min (192-point k-mesh for the non-self-consistent bands) on 4 vCPUs (Intel Xeon), summing to 17 min.", "Together these used 74 vCPU-minutes."]}}